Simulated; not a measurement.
{"reaction": "[CoF₂(H₂O)₄]⁺ + e⁻ ⇌ [CoF₂(H₂O)₄]", "what": "Reduction of Co(III) with 2 × fluoride, at a net charge of +1, to Co(II), with no proton", "ligand": {"name": "fluoride", "as_a_neutral_molecule": "HF", "SMILES_without_its_movable_protons,_and_with_its_donors_numbered": "[F-:1]"}, "about": "An equilibrium in water at 25 °C and infinite dilution, of the sort that decides what wet etches, cleans and polishes dissolve and keep in solution. A complex here has one central atom, and is given in its lowest form found, with whatever number of bound waters that has. Ions and ligands are crossed to fill series, so many of these species would really precipitate, polymerise or react further, or form too slowly to be seen, and none of that is considered.", "series": ["Reduction of M(III) with 2 × fluoride, at a net charge of +1, to M(II), with no proton", "Reduction of Co(III) with 2 × L, at a net charge of +1, to Co(II), with no proton", "Reduction of Co(III) with n × fluoride, at a net charge of +3 − n, to Co(II), with no proton", "Reduction of Co(III) with 2 × fluoride, at a net charge of q, to Co(II), with no proton"], "method": {"solvent": "There are two models of the water, both inside a continuum. The fuller one gives each solute 12 explicit outer waters, beyond any that are bound to its centre. The other has no outer waters. The continuum has no hydrogen bonds, and hydrates small or highly charged ions too weakly, so without outer waters a reaction that neutralises charge is often too favourable by many powers of ten.", "structures": "The learned potential OrbMol-v2, with a cheap continuum and corrections from DFT, searched the number of bound waters, the donors, the protons' places, the shape and the conformation. The lowest forms were then relaxed in B3LYP-D4 by PySCF, in C-PCM water with SMD's radii, with def2-SVP on H to F, def2-TZVP on heavier atoms (less the main groups' f functions), and diffuse functions on N, chalcogens and halogens. They were ranked by their free energy in ωB97M-V, the main method, less 8 kJ/mol for each bound water, which is our estimate of its gain from outer waters. The lowest was given outer waters, as were any close second and any likely form with one or two more bound waters, which may last only among outer ones. The lowest of those was then taken, by that method and the potential's vibrations, or by DFT's own where those were in doubt. It's used in every method. The model with no outer waters uses the form from which that cluster was begun, which needn't be its own lowest. Except under its clusters, a species is described below as it is with no outer waters.", "outer_waters": "The learned potential searched about 250 arrangements of the outer waters on that form, and B3LYP-D4 relaxed the whole of the likeliest cluster in which the solute keeps its protons and ligands. Its vibrations are from one-sided differences of DFT's forces, less the potential's estimate of their anharmonic error. A solute X has the chemical potential of X(H₂O)₁₂, less that of (H₂O)₁₂ at a twelfth of the liquid's concentration. One minimum so stands for the liquid's many arrangements. Bound waters may come off as it relaxes, which leaves more than 12 outer ones, and those further ones are subtracted at water's own chemical potential. The solute's conformation isn't searched again among the waters, so it may keep an inner hydrogen bond that they would really open. A free ligand, or an ion with only water's ligands, usually has the mean of two or three independent searches. Any CCSD(T) value with outer waters is ωB97M-V's, plus what CCSD(T) changes in the reaction without them, in which each proton is for this counted as H₃O⁺ less H₂O. There is none if a species has another form among the waters.", "free_energies": "All methods share the terms for nuclear motion: a rigid rotor with B3LYP-D4's unscaled harmonic vibrations, from differences of its forces, with Grimme's free-rotor entropy for modes under about 100 cm⁻¹. Small imaginary wavenumbers, which waters' nearly free turns often give, count as real. The terms include the spin's multiplicity and the symmetry number, which for a complex and its clusters is that of its donors on the nearest ideal polyhedron, halved if it's chiral and its ligand isn't. A linear complex has the whole molecule's, if that is larger. Other forms, conformers and orbital degeneracy aren't counted. Solutes are at 1 mol/L, and water is the pure liquid.", "stand_ins": "So it searched again, with a closed-shell element standing in for the centre, for the forms of [CoF₂(H₂O)₄]⁺. DFT relaxed both results with the real element, and the second was taken if it was clearly lower or a new form.", "energies": "Final energies are single points by PySCF, in the def2-TZVPD basis with density fitting, in SMD's continuum of water at 25 °C, with SMD18's radii for Br and I and at least 2 Å for each metal. Elements past Kr have def2's scalar-relativistic core potentials, and there is no other relativity, no spin–orbit coupling and no counterpoise correction. The second continuum is C-PCM, with 1.2 times the van der Waals radii (1.32 Å for H, and at least 2.4 Å for metals) and no surface tensions. The values in a vacuum are on the same structures. There most ions with two or more negative charges don't bind their last electrons, which only the basis holds in. Open shells are unrestricted. Several fillings of the centre's open shell were tried where its levels lie close. ", "water": "With outer waters, a water molecule's chemical potential is the step from (H₂O)₁₂ to (H₂O)₁₃, by the means of about 16 searches of each. Without them, it's that of one molecule in the continuum, at 55.34 mol/L.", "protons": "With outer waters, the proton's chemical potential is calculated, as the step from (H₂O)₁₂ to H⁺(H₂O)₁₂. Without them it isn't calculated: its hydration free energy is −1112.5 kJ/mol, which Tissandier and colleagues derived from measurements (as given by Kelly, Cramer and Truhlar, J. Phys. Chem. B 111, 408).", "electrons": "The electron is at the standard hydrogen electrode, with H₂ gas at 1 bar calculated in the same method.", "properties": "Charges, spins and Wiberg's bond orders are of ωB97M-V's orbitals in SMD, in intrinsic atomic orbitals that are built on the free atoms' Hartree–Fock orbitals. The frontier levels are that calculation's too, where the lowest empty one is often a diffuse state, and the dipole is about the centre of mass.", "tests": "Of 464 species that were searched again with twice the starts, 13 came out over 14 kJ/mol lower with outer waters, which is 2.5 powers of ten in a constant, and 13 as much higher. The largest fall was 25 kJ/mol. Of 925 searches of outer waters on ions that had several, 1 ended over 25 kJ/mol above their middle one, or the lower of two. Such a stray is left out, but wouldn't be noticed in a complex with a ligand, which nearly always has only one. In 189 reactions with no outer waters, ωB97M-V/def2-QZVPPD was 2.9 kJ/mol from the main method on average (4.2% of their free energies' mean size). In 189 reactions with no outer waters, ωB97M-V by Psi4 was 0.9 kJ/mol from the main method on average (1.3% of their free energies' mean size).", "runs": "The runs below include those on rival forms, whose warnings needn't apply to the forms that are used."}, "results": [{"model": "with 12 outer waters", "equation": "[CoF₂(H₂O)₄]⁺ + e⁻ ⇌ [CoF₂(H₂O)₄]", "known_error": "Against 76 potentials that were measured, or follow from measured constants, ωB97M-V's values with 12 outer waters were 0.20 V off on average (34% of their mean size), with a mean error of +0.12. The other methods' average misses were: PBE0-D3(BJ) 0.19, r²SCAN-D4 0.31, CCSD(T) 0.08 (on 12). Between like-charged cases that differ only in the ion or the ligand, the 104 changes were off by 35% of their measured mean size, and 96% of the 83 of 0.2 V or more had the right sign. Within one oxidation state, the 46 changes were off by 14% of their measured mean size, and 100% of the 35 of 0.2 V or more had the right sign. The check of ωB97M-V, whose marks were 0.3 V, 50% and 85%, was passed. For the 4 with this case's charges, the mean error was +0.19. For the 7 with this ion, the mean error was +0.07, with a standard deviation of 0.13. Too few have this ligand to give an error for those.", "scatter": "Independent searches of one solute's outer waters scatter by about 6 kJ/mol, which here is a standard deviation of about 0.08 in the value.", "standard potential against the hydrogen electrode, in V": {"ωB97M-V": 1.68, "PBE0-D3(BJ)": 1.91, "r²SCAN-D4": 1.01}, "agreement": "The 3 methods agree in sign, and span 0.90, or 54% of ωB97M-V's value. They share the structures and the model of the water, whose errors aren't in that spread."}, {"model": "with no outer waters", "equation": "[CoF₂(H₂O)₄]⁺ + e⁻ ⇌ [CoF₂(H₂O)₄]", "known_error": "Against 76 potentials that were measured, or follow from measured constants, ωB97M-V's values with no outer waters were 0.47 V off on average (83% of their mean size), with a mean error of +0.43. The other methods' average misses were: PBE0-D3(BJ) 0.36, r²SCAN-D4 0.27, LC-ωPBE-D3(BJ) 0.44, CCSD(T) 0.29 (on 12). Between like-charged cases that differ only in the ion or the ligand, the 104 changes were off by 29% of their measured mean size, and 99% of the 83 of 0.2 V or more had the right sign. Within one oxidation state, the 46 changes were off by 18% of their measured mean size, and 100% of the 35 of 0.2 V or more had the right sign. The check of ωB97M-V, whose marks were 0.3 V, 50% and 85%, was missed. For the 4 with this case's charges, the mean error was +0.48. For the 7 with this ion, the mean error was +0.54, with a standard deviation of 0.31. Too few have this ligand to give an error for those.", "standard potential against the hydrogen electrode, in V": {"ωB97M-V": 1.84, "PBE0-D3(BJ)": 1.86, "r²SCAN-D4": 1.0, "LC-ωPBE-D3(BJ)": 1.73}, "agreement": "The 4 methods agree in sign, and span 0.86, or 47% of ωB97M-V's value. They share the structures and the model of the water, whose errors aren't in that spread.", "in_another_continuum": {"ωB97M-V in C-PCM": 2.05}}], "free_energy's_parts_kJ_per_mol, with H₂ as the reductant": {"ωB97M-V energy in a vacuum": 790.1, "ωB97M-V SMD solvation": 198.9, "the protons' cited hydration": -1112.5, "B3LYP-D4 nuclear motion, with spin and symmetry": -54.3, "total with no outer waters": -177.9, "ωB97M-V change to the model with outer waters": 15.5, "total with 12 outer waters": -162.4}, "species": [{"species": "[CoF₂(H₂O)₄]⁺", "spin": "singlet", "spins_tried": ["singlet", "quintet"], "coordination_number": 6, "shape": "octahedral", "opposite_each_other": ["F and F", "H₂O and H₂O", "H₂O and H₂O"], "bonds_to_the_centre": [{"donor": "F", "B3LYP-D4_lengths_Å": [1.83, 1.831], "ωB97M-V_bond_orders": [0.4, 0.4]}, {"donor": "H₂O", "B3LYP-D4_lengths_Å": [1.92, 1.921, 1.926, 1.927], "ωB97M-V_bond_orders": [0.34, 0.34, 0.34, 0.34]}], "ωB97M-V_charges_e": {"Co": 1.57, "F, on average": -0.71, "H₂O, on average": 0.21}, "most_positive_proton": {"on": "O", "ωB97M-V_charge_e": 0.451, "B3LYP-D4_bond_length_Å": 0.975}, "ωB97M-V_levels_eV": {"highest filled": -11.761, "lowest empty": -0.747}, "ωB97M-V_dipole_D": 5.05, "ωB97M-V_SMD_solvation_energy_kJ_per_mol": -371.1, "B3LYP-D4_zero_point_energy_kJ_per_mol": 283.2, "symmetry_number": 8, "searched": {"relaxations by the learned potential": 792, "constitutions ranked by DFT": 24, "forms that DFT began to relax": 24}, "other_forms": [{"form": "[CoF₂(H₂O)₄]⁺", "spin": "quintet", "shape": "octahedral", "donors": {"F": 2, "H₂O": 4}, "free_energy_above_it_with_no_outer_waters_kJ_per_mol": {"ωB97M-V": -7.5, "PBE0-D3(BJ)": -47.5, "r²SCAN-D4": -16.8, "LC-ωPBE-D3(BJ)": -13.7}}], "B3LYP-D4_harmonic_wavenumbers_cm⁻¹": "112 119 135 145 166 190 194 201 212 223 232 262 269 418 440 488 490 516 569 627 658 671 677 774 775 788 833 1564 1571 1590 1590 3691 3693 3696 3702 3763 3764 3769 3772", "B3LYP-D4_atoms_Å": "Co 0.000 0.000 0.000; F -0.487 -1.737 -0.310; F 0.470 1.746 0.288; O 1.834 -0.552 0.211; O -0.202 -0.262 1.898; O -1.838 0.545 -0.119; O 0.293 0.223 -1.886; H -0.144 -0.488 -2.389; H -2.307 0.149 -0.875; H -1.130 -0.428 2.148; H 1.889 -1.522 0.113; H 0.054 0.556 2.364; H 2.406 -0.185 -0.489; H -1.901 1.512 -0.229; H -0.058 1.064 -2.233", "forms_compared_with_outer_waters": {"about": "Each is from its own search, and as DFT left it. Their free energies are by ωB97M-V and the learned potential's vibrations, and are unsure by about 10 kJ/mol. ", "forms": [{"form": "[CoF₂(H₂O)₄]⁺", "spin": "singlet", "shape": "octahedral", "donors": {"F": 2, "H₂O": 4}, "free_energy_kJ_per_mol": 0}, {"form": "[CoF₂(H₂O)₄]⁺", "spin": "quintet", "shape": "octahedral", "donors": {"F": 2, "H₂O": 4}, "free_energy_kJ_per_mol": 22}]}, "its_clusters_with_outer_waters": [{"hydrogen_bonds_given_to_the_outer_waters": 7, "hydrogen_bonds_taken_from_them": 3, "ωB97M-V_charge_on_them_e": 0.49, "B3LYP-D4_bonds_to_the_centre_Å": {"F": [1.843, 1.869], "H₂O": [1.912, 1.914, 1.928, 1.93]}, "ωB97M-V_chemical_potential_less_that_with_no_outer_waters_kJ_per_mol": -57.3}], "the_first_cluster's_B3LYP-D4_atoms_Å": "Co 0.000 0.000 0.000; F -0.791 -1.688 0.131; F 0.798 1.647 -0.216; O 1.765 -0.774 -0.092; O 0.235 0.126 1.895; O -1.712 0.837 0.162; O -0.182 -0.177 -1.911; H -0.928 -0.770 -2.103; H -2.512 0.272 -0.048; H -0.192 -0.620 2.426; H 1.745 -1.760 -0.013; H -0.147 0.975 2.270; H 2.236 -0.543 -0.953; H -1.814 1.692 -0.349; H -0.370 0.692 -2.391; O -0.676 2.389 2.980; H -1.638 2.367 3.093; H -0.515 3.061 2.273; O -0.077 3.905 0.769; H 0.586 4.612 0.767; H 0.368 3.103 0.392; O 0.985 -3.815 3.121; H 1.835 -3.623 3.547; H 1.159 -3.739 2.154; O -3.959 -0.535 -0.177; H -3.783 -1.276 0.448; H -4.078 -0.957 -1.042; O 2.200 2.342 -3.125; H 2.494 2.583 -4.017; H 1.216 2.335 -3.171; O 1.204 -3.394 0.393; H 0.313 -3.011 0.229; H 1.317 -4.108 -0.253; O -2.885 -2.382 1.581; H -3.096 -3.323 1.484; H -2.096 -2.225 1.009; O -0.809 -1.742 3.429; H -0.181 -2.504 3.372; H -1.622 -2.048 2.977; O 3.091 -0.089 -2.262; H 2.956 -0.720 -2.986; H 2.763 0.780 -2.612; O -0.569 2.115 -3.107; H -1.060 2.102 -3.943; H -1.128 2.617 -2.455; O -1.961 3.180 -1.085; H -1.405 3.710 -0.471; H -2.863 3.583 -1.098; O -4.463 4.284 -1.113; H -4.761 4.538 -2.001; H -5.143 3.669 -0.795"}, {"species": "[CoF₂(H₂O)₄]", "spin": "quartet", "spins_tried": ["quartet"], "ωB97M-V_⟨S²⟩": 3.754, "coordination_number": 6, "shape": "octahedral", "opposite_each_other": ["F and F", "H₂O and H₂O", "H₂O and H₂O"], "bonds_to_the_centre": [{"donor": "F", "B3LYP-D4_lengths_Å": [1.96, 1.968], "ωB97M-V_bond_orders": [0.23, 0.22]}, {"donor": "H₂O", "B3LYP-D4_lengths_Å": [2.197, 2.197, 2.205, 2.206], "ωB97M-V_bond_orders": [0.13, 0.13, 0.13, 0.13]}], "ωB97M-V_charges_e": {"Co": 1.44, "F, on average": -0.85, "H₂O, on average": 0.07}, "ωB97M-V_spin_on_the_centre": 2.8, "most_positive_proton": {"on": "O", "ωB97M-V_charge_e": 0.426, "B3LYP-D4_bond_length_Å": 0.971}, "ωB97M-V_levels_eV": {"highest filled": -9.206, "lowest empty": 0.614}, "ωB97M-V_dipole_D": 6.19, "ωB97M-V_SMD_solvation_energy_kJ_per_mol": -172.2, "B3LYP-D4_zero_point_energy_kJ_per_mol": 261.0, "symmetry_number": 8, "searched": {"relaxations by the learned potential": 396, "constitutions ranked by DFT": 21, "forms that DFT began to relax": 14}, "other_forms": [{"form": "[CoF₂(H₂O)₃]", "spin": "quartet", "shape": "trigonal bipyramidal", "donors": {"F": 2, "H₂O": 3}, "free_energy_above_it_with_no_outer_waters_kJ_per_mol": {"ωB97M-V": 3.7, "PBE0-D3(BJ)": -2.2, "r²SCAN-D4": 3.1, "LC-ωPBE-D3(BJ)": -3.8}}, {"form": "[CoF₂(H₂O)₂]", "spin": "quartet", "shape": "tetrahedral", "donors": {"F": 2, "H₂O": 2}, "free_energy_above_it_with_no_outer_waters_kJ_per_mol": {"ωB97M-V": 4.8, "PBE0-D3(BJ)": -6.1, "r²SCAN-D4": 6.3, "LC-ωPBE-D3(BJ)": -8.4}}], "B3LYP-D4_harmonic_wavenumbers_cm⁻¹": "58 82 96 98 108 113 119 126 132 134 145 154 176 209 233 262 277 385 388 402 406 409 436 491 499 503 525 1574 1577 1578 1580 3756 3757 3758 3759 3831 3832 3832 3834", "B3LYP-D4_atoms_Å": "Co 0.000 0.000 0.000; F 1.780 0.763 -0.347; F -1.767 -0.764 0.367; O 0.897 -1.984 0.352; O 0.142 0.622 2.111; O -0.129 -0.540 -2.126; O -0.865 1.972 -0.435; H 0.621 -2.397 1.186; H 1.865 -1.931 0.408; H 1.030 0.950 2.324; H -0.021 -0.093 2.747; H 0.670 -0.239 -2.587; H -0.153 -1.500 -2.271; H -1.339 2.354 0.321; H -0.154 2.604 -0.629", "its_clusters_with_outer_waters": [{"hydrogen_bonds_given_to_the_outer_waters": 8, "hydrogen_bonds_taken_from_them": 9, "ωB97M-V_charge_on_them_e": -0.02, "B3LYP-D4_bonds_to_the_centre_Å": {"F": [2.035, 2.085], "H₂O": [2.142, 2.155, 2.16, 2.18]}, "ωB97M-V_chemical_potential_less_that_with_no_outer_waters_kJ_per_mol": -48.9}], "the_first_cluster's_B3LYP-D4_atoms_Å": "Co 0.000 0.000 0.000; F 1.918 0.679 0.453; F -1.896 -0.647 -0.361; O 0.411 -1.921 0.855; O -0.742 0.739 1.913; O 0.634 -0.787 -1.910; O -0.419 1.921 -0.882; H 0.030 -2.013 1.755; H 1.339 -2.262 0.866; H 0.002 1.174 2.398; H -0.992 -0.047 2.455; H 0.149 -0.288 -2.615; H 0.318 -1.724 -1.953; H -1.131 2.369 -0.360; H 0.377 2.507 -0.855; O -1.258 -1.709 3.031; H -2.015 -2.059 2.491; H -1.395 -2.012 3.941; O -0.234 -3.357 -1.502; H -0.227 -3.031 -0.580; H 0.556 -3.946 -1.544; O 2.136 -4.813 -1.404; H 2.052 -5.687 -0.994; H 2.498 -4.229 -0.695; O -3.494 0.607 -3.666; H -3.710 0.720 -2.708; H -3.764 -0.300 -3.876; O 1.600 1.828 2.807; H 2.031 1.342 3.526; H 1.902 1.389 1.975; O 3.385 -0.786 -1.168; H 2.618 -0.915 -1.760; H 2.997 -0.164 -0.506; O -0.736 0.979 -3.486; H -1.695 0.787 -3.615; H -0.709 1.483 -2.643; O -3.087 -2.393 1.169; H -2.640 -1.774 0.532; H -2.938 -3.280 0.808; O 2.053 3.050 -0.721; H 2.175 2.203 -0.228; H 2.172 3.749 -0.061; O -2.454 2.674 0.776; H -3.096 2.149 0.247; H -2.018 2.011 1.353; O -3.845 0.930 -0.939; H -3.123 0.282 -0.697; H -4.666 0.544 -0.600; O 2.914 -2.909 0.432; H 3.604 -3.030 1.102; H 3.220 -2.161 -0.152"}], "run_times": ["a search by a learned potential (OrbMol-v2, with a cheap continuum), with single points by B3LYP-D4 in C-PCM water in PySCF, 6 runs (3 to 15 atoms): 18 to 153 s each on 8 vCPUs (AMD EPYC).", "relaxation of the likeliest forms by B3LYP-D4 in C-PCM water, in PySCF, 9 runs (12 to 15 atoms): 135 to 1,042 s each on 8 vCPUs (AMD EPYC, Intel Xeon).", "a search by a learned potential (OrbMol-v2, with a cheap continuum), with single points and forces by B3LYP-D4 in C-PCM water in PySCF, 3 runs (15 atoms): 110 to 298 s each on 8 vCPUs (Intel Xeon).", "a search by a learned potential (OrbMol-v2, with a cheap continuum and a closed-shell stand-in for the centre), with single points and forces by B3LYP-D4 in C-PCM water in PySCF (15 atoms): 188 s on 8 vCPUs (Intel Xeon).", "relaxation of the likeliest forms by B3LYP-D4 in C-PCM water, in PySCF (3 atoms): 17 s on 4 vCPUs (AMD EPYC).", "vibrations by B3LYP-D4 in C-PCM water, in PySCF, 3 runs (2 to 9 atoms): 5 to 231 s each on 4 vCPUs (AMD EPYC, Intel Xeon).", "def2-TZVPD single points in PySCF, in four functionals in SMD water, and in ωB97M-V also in C-PCM and a vacuum, 16 runs (2 to 15 atoms): 5 to 593 s each on 4 vCPUs (AMD EPYC, Intel Xeon).", "vibrations by B3LYP-D4 in C-PCM water, in PySCF, 5 runs (12 to 15 atoms): 139 to 208 s each on 16 vCPUs (AMD EPYC, Intel Xeon).", "a search of outer waters by a learned potential (OrbMol-v2, with a cheap continuum), 3 runs (51 atoms): 481 to 985 s each on 32 vCPUs (AMD EPYC, Intel Xeon).", "relaxation with outer waters by B3LYP-D4 in C-PCM water, in PySCF, 3 runs (51 atoms): 733 to 1,154 s each on 16 vCPUs (AMD EPYC).", "def2-TZVPD single points in PySCF, in three functionals in SMD water, 3 runs (51 atoms): 1,150 to 1,685 s each on 16 vCPUs (AMD EPYC, Intel Xeon).", "vibrations with outer waters by B3LYP-D4 in C-PCM water, in PySCF, 5 runs (51 atoms): 1,580 to 1,752 s each on 32 vCPUs (AMD EPYC).", "relaxation by B3LYP-D4 in C-PCM water, in PySCF (2 atoms): 17 s on 4 vCPUs (AMD EPYC)."]}